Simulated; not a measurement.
{"formula": "NiPtO3", "space_group": "R-3", "property": "surface energy and band edges", "of": {"face": "(0 0 0 1)", "termination": "Ni, with 3 O at 0.82 Å beneath it as cut"}, "method": {"name": "r²SCAN+U (U = 2.4 eV on Ni) on a slab, with HSE06 for the band edges that are marked so", "program": "dft", "known_error": "Magnets with a gap are untested, and on ten faces of other crystals ionisation energies were on average 0.8 eV too low in r²SCAN and 0.4 eV off in HSE06, and up to 1.7 and 1.1 too low. No slab in those tests had a U."}, "notes": ["The slab was started in the crystal's magnetic order, and no other was tried at the face.", "The moments are sizes, for each element's outermost atoms, however deep those lie. Each is within a sphere whose radius is about 0.4 of its atom's shortest bond, so a change in that bond at the face changes the value by that alone.", "The cut breaks 26.0 Ni–O (2.18 Å) bonds per nm², for the two new faces together.", "With a U, the d or f electrons at a face may have several states, and no other was sought.", "The slab is bare and stoichiometric. A learned potential (PET-OMat) chose its cut and starting positions, from which r²SCAN+U relaxed it, with its middle held. A reconstruction may have been missed.", "The values leave out spin–orbit coupling.", "The remaining notes are on the crystal's structure and ground state.", "In our tests on oxides of divalent Mn or Ni, the gap in r²SCAN with a U was mostly too narrow, by up to 1.8 eV.", "r²SCAN+U can choose the wrong magnetic order, or give one to a crystal that really has none."], "structure": {"cell": {"a": 5.165, "c": 13.751}, "sites": [["Ni", "6c", 0, 0, 0.1417], ["Pt", "6c", 0, 0, 0.3429], ["O", "18f", 0.0069, 0.3079, 0.2513]], "relaxed_in": "r²SCAN+U (U = 2.4 eV on Ni)", "starting_structure": "a calculated one from the Open Quantum Materials Database", "slab": {"atoms": 60, "thickness_A": 27.5, "surface_cell": {"a": 5.16, "b": 5.16, "gamma": 120.0}}}, "values": {"surface_energy_J_per_m2": 0.89, "ionisation_energy_eV": 5.56, "electron_affinity_eV": 3.26, "ionisation_energy_hse06_eV": 6.31, "electron_affinity_hse06_eV": 2.78, "gap_at_face_eV": 2.3, "tensile_surface_stress_averaged_over_directions_N_per_m": -0.9, "outer_atoms_move_out_from_slab_middle_A": {"Ni": -0.42}, "moment_within_spheres_of_topmost_atoms_μB": {"Ni": 1.54}, "their_moment_within_spheres_in_the_crystal_μB": {"Ni": 1.66}}, "ground_state": {"method": "r²SCAN+U", "program": "dft", "energy_above_hull_meV_per_atom": 10, "magnetic_order": "antiferromagnetic"}, "run_times": {"this_property": ["The learned potential PET-OMat, first guess at the structure, which DFT may not use (20 atoms): 13 s on 4 vCPUs (AMD EPYC).", "The learned potential PET-OMat, screening and relaxations of candidate slabs, 5 runs: from 14 s (at most 96 atoms) to 8.7 min (at most 185 atoms, 7 faces) on 16 vCPUs (AMD EPYC), summing to 22 min.", "r²SCAN+U relaxation in a fixed cell, 6 runs (spin-polarised, cell with vacuum): from 12 s (40 atoms, 16 k-points, 4 steps) to 7.1 min (180 atoms, 5 k-points, 5 steps) on 16 vCPUs (AMD EPYC), summing to 16 min.", "r²SCAN+U single point, 10 runs (spin-polarised): from 16 s (40 atoms, 16 k-points, cell with vacuum) to 10 min (180 atoms, 12 k-points, cell with vacuum) on 16 vCPUs (AMD EPYC), summing to 26 min.", "r²SCAN+U single point, 2 runs (spin-polarised): 30 s (20 atoms, 48 k-points) and 38 s (40 atoms, 9 k-points, cell with vacuum) on 4 vCPUs (AMD EPYC).", "r²SCAN+U single point with band energies, 3 runs (spin-polarised, cell with vacuum): from 43 s (60 atoms, 16 k-points, bands at 14 k-points) to 17 min (180 atoms, 12 k-points, bands at 14 k-points) on 16 vCPUs (AMD EPYC), summing to 23 min.", "r²SCAN+U single point with band energies (20 atoms, 32 k-points, bands at 1 k-point, spin-polarised): 16 s on 4 vCPUs (AMD EPYC).", "HSE06 single point with band energies (20 atoms, 32 k-points, bands at 3 k-points, spin-polarised): 47 s on 16 vCPUs (AMD EPYC).", "HSE06 single point, 2 runs (spin-polarised, cell with vacuum): 3.0 min (40 atoms, 9 k-points) and 12 min (60 atoms, 8 k-points) on 16 vCPUs (AMD EPYC).", "HSE06 single point (120 atoms, 4 k-points, spin-polarised, cell with vacuum): 21 min on 32 vCPUs (Intel Xeon).", "Together these used 39 vCPU-hours.", "These runs were for 3 cuts of its faces together."]}}